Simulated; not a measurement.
{"formula": "Ca3BiN", "space_group": "Pm-3m", "property": "point defect", "of": {"defect": "interstitial N"}, "method": {"name": "r²SCAN supercell at one k-point, searched from several starting structures in PBEsol, corrected for its size, and set against HSE06's band edges", "program": "VASP 6.6.1, with our DFT code for the band edges and the permittivity, and pydefect 0.10.1 for the correction", "known_error": "This sort of defect wasn't checked systematically, but donors' levels deeper than 0.1 eV were 0.4 eV from measured ones on average, and anion vacancies' 0.6 eV, and localised holes were up to 0.8 eV too deep; formation energies were 0.5 eV off for Schottky and Frenkel pairs, nearly all in halides, and a like calculation of neutral oxygen vacancies was 0.8 eV off."}, "notes": ["N₂ is taken as no richer than at 1000 K and 1 bar, and all else is at 0 K.", "The remaining notes are on the crystal's structure and ground state.", "The ground state's two gaps alone don't show whether spin–orbit coupling has inverted the bands.", "Without spin–orbit coupling, the gap in r²SCAN of a compound of Pb, Bi or Po can be far wider than the real one, as it is in PbTe and Bi₂Te₃.", "With spin–orbit coupling a gap in r²SCAN is usually too narrow, unless the bands are inverted, so it needn't be nearer the real one than the gap without."], "caution": "Some of these results are doubtful; see the notes after them.", "structure": {"cell": {"a": 4.885}, "sites": [["Ca", "3c", 0, 0.5, 0.5], ["Bi", "1a", 0, 0, 0], ["N", "1b", 0.5, 0.5, 0.5]], "relaxed_in": "r²SCAN", "starting_structure": "a measured one from the Crystallography Open Database"}, "values": {"host_band_gap_eV": 1.05, "stable_charges": [1, 0, -1], "transition_levels": [{"charges": "+1/0", "above_valence_band_eV": null, "below_conduction_band_eV": null}, {"charges": "0/-1", "above_valence_band_eV": 0.57, "below_conduction_band_eV": 0.48, "kind": "hole localised at the defect"}], "formation_energy_with_fermi_level_at_valence_band_top_eV": {"+2": 2.47, "+1": 1.85, "0": 2.21, "-1": 2.78}, "formation_energy_with_fermi_level_in_mid_gap_eV": 2.21, "growth_for_these_energies": {"favours_the_defect": "most", "chemical_potentials_from_elements_at_0_K_eV": {"N": -1.03}, "in_equilibrium_with": ["N₂ gas at 1000 K and 1 bar"]}, "opposite_growth": {"chemical_potentials_from_elements_at_0_K_eV": {"N": -3.29}, "in_equilibrium_with": ["elemental Ca", "solid Ca₂Bi from the Materials Project"], "adds_to_formation_energy_eV": 2.26}, "unpaired_electrons": {"+1": 2, "0": 1, "-1": 0}}, "ground_state": {"method": "r²SCAN", "program": "our DFT code", "energy_above_hull_meV_per_atom": 0, "magnetic_order": "none"}, "notes_on_the_results": {"notes": ["Charges from +3 to −3 were calculated, in a supercell of 50 atoms whose images lie 10.9 Å apart. There, at one mean-value k-point, away from Γ, VASP relaxed 23 defect structures with PBEsol, and then, with r²SCAN, the best at each charge that the defect held. A relaxation stops, often at its first step in the second functional, once it is predicted to gain under 4 meV more in the first or 8 meV in the second, and that gain is counted. One that runs out of steps may have up to 50 meV left. The size correction (after Kumagai and Oba) uses a static permittivity of 24.", "Aligned by the mean electrostatic potential, HSE06's valence-band top lies 0.25 eV below r²SCAN's, and its conduction-band bottom 0.10 eV above r²SCAN's, whose gap is 0.70 eV with the supercell's settings. These values leave out spin–orbit coupling, which narrows the ground state's gap by 0.34 eV. Unless it is said below, a deep level stays put while those edges move, so its depth changes by that edge's shift.", "The level (+1/0) isn't settled, since if the localised hole comes out too deep, it comes out too near the valence band. The crossing (+1/−1) doesn't depend on that, and lies 0.47 eV above the valence-band top. At the level (0/−1) the hole is localised on and around one N (one with 5 Ca neighbours). Its energy is taken from the orbital that it empties, in the distorted cell with that orbital filled, since r²SCAN would spread it out, and moves with the valence-band top from r²SCAN to HSE06. In our tests holes that spread this far over their neighbours came out 0.2 to 0.3 eV too deep in a cell of the usual size.", "At a charge of −1, it has 1 N at 1.39 Å. At a charge of +1, with two unpaired electrons and 74% of the atoms' spin on two N, it has 1 N at 1.25 Å. At a charge of 0 the defect has the localised hole. 28% of its orbital is on one N, with 28% on another N and 14% in all on two Ca nearby. The first N's 5 bonds to Ca, of 2.05 to 2.46 Å, lengthen by between 0.02 and 0.12 Å.", "From its element at 0 K, whatever else that would form, it costs 1.03 eV less.", "The following capture's numbers are only for information, and aren't settled, since the carrier is loosely trapped, and in GaN such a one's emission came out 0.8 eV too low. At a charge of 0 the defect can capture an electron from the conduction-band bottom, which frees 0.48 eV. The atoms then move, by 1.5 amu^½ Å in mass-weighted distance, and give 0.36 eV to phonons, so the emission peaks at 0.12 eV. Of that relaxation, 0.11 eV is the correction for the cell's size, mostly for the ions' polarisation beyond it. The motion and its forces are only those within the cell. By the forces that set off that motion, the phonons' mean energy is 69 meV, and so the Huang–Rhys factor is 5.3. That makes the band 0.37 eV wide at half its height in the cold, and 0.40 eV at 300 K. The two states' parabolas cross 0.01 eV up, which is the classical barrier to capture without light. Any error in HSE06's gap passes into these energies.", "These numbers aren't settled, and are only for information. With the Fermi level at the valence-band top, the formation energy came out at 2.89 eV at a charge of +3. Counted from the valence-band top, the runs put the level (+1/0) at 0.36 eV.", "At a charge of +2, where it isn't stable, the last carriers may be the band's own, which only so small a cell holds near the defect. The charge 0 is stable by only 0.11 eV, which is within this method's error, so it may not be stable at all. Each charge's spin was chosen at a k-point that splits degenerate levels, and in PBEsol unless another came close there, so a higher one may be the true one. Only its likeliest places were calculated, so a lower one may have been missed. Only the nearest neighbours are listed, so longer bonds may be left out."]}, "run_times": {"this_property": ["Our DFT code, HSE06 single point (5 atoms, 128 k-points): 8 s on 16 vCPUs (AMD EPYC).", "Our DFT code, r²SCAN single point with band energies (5 atoms, 256 k-points, bands at 4 k-points): 8 s on 4 vCPUs (Intel Xeon).", "Our DFT code, r²SCAN DFPT Γ-point phonons, permittivity and Born charges with their ground state (5 atoms, 500 k-points, 2,916-point k-mesh for the density and further k-points of its own for the field's response): 59 s on 4 vCPUs (AMD EPYC 9R45).", "pydefect, finite-size charge corrections, 31 runs: 2 to 3 s each on 4 vCPUs, summing to 64 s.", "Its runs, timed or not, include those on the perfect crystal, and any on an element, but not those behind its hull of competing phases."]}}